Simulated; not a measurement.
{"formula": "Cs2KPdF6", "space_group": "I4/mmm", "property": "band gap", "method": {"name": "HSE06, without phonons or spin–orbit coupling", "program": "dft", "known_error": "In our one test on a magnet of a 4d or 5d metal HSE06's gap was about 2 eV wider than the measured one, and in 44 magnetic insulators of 3d metals it missed by 0.7 eV on average."}, "notes": ["Whether the gap is direct is judged in the zone of the magnetic cell, which is twice as large as the crystal's primitive cell and folds its bands.", "Excitations within a partly filled d shell can absorb light far below this gap.", "The remaining notes are on the crystal's structure and ground state.", "r²SCAN can choose the wrong magnetic order, or give one to a crystal that really has none."], "caution": "The crystal's structure or ground state is in some doubt; see the notes after the results.", "values": {"band_gap_eV": 2.92, "gap_type": "indirect, but nearly direct", "least_direct_gap_eV": 2.93, "sizes_of_the_largest_moments_within_atomic_spheres_μB": {"Pd": 0.62, "F": 0.12}}, "structure": {"cell": {"a": 6.364, "c": 9.437}, "sites": [["Cs", "4d", 0, 0.5, 0.25], ["K", "2a", 0, 0, 0], ["Pd", "2b", 0, 0, 0.5], ["F", "4e", 0, 0, 0.2684], ["F", "8h", 0.2816, 0.2816, 0]], "relaxed_in": "r²SCAN", "starting_structure": "a calculated one from the Materials Project"}, "ground_state": {"method": "r²SCAN", "program": "dft", "energy_above_hull_meV_per_atom": 0, "band_gap_eV": 1.15, "magnetic_order": "antiferromagnetic"}, "notes_on_the_results": {"notes": ["The remaining notes are on the crystal's structure and ground state.", "Learned potentials relaxed some other structures of this formula and put them higher, and DFT didn't calculate them, so one may still be lower."]}, "run_times": {"this_property": ["HSE06 single point with band energies (20 atoms, 24 k-points, bands at 4 k-points, spin-polarised): 48 s on 16 vCPUs (AMD EPYC)."]}}